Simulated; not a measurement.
{"formula": "MgAl2Se4", "space_group": "R-3m", "property": "point defect", "of": {"defect": "Si on Al's site"}, "method": {"name": "HSE06 supercell at one k-point, with the atoms held where r²SCAN+rVV10 left them after a search in PBEsol, and corrected for its size", "program": "VASP 6.6.1, with our DFT code for the band gap and the permittivities, and pydefect 0.10.1 for the correction", "known_error": "Twenty donors' levels were 0.13 eV from measured ones on average, but the eight deeper than 0.1 eV were 0.3 off and the worst 1.2."}, "notes": ["Charges from +1 to −1 were calculated, in a supercell of 49 atoms whose images lie 10.3 Å apart. There, at one mean-value k-point, away from Γ, VASP relaxed twelve defect structures with PBEsol, and then, with r²SCAN+rVV10, the best at each charge that the defect held. A relaxation stops, often at its first step in the second functional, once it is predicted to gain under 4 meV more in the first or 8 meV in the second, and that gain is counted. One that runs out of steps may have up to 50 meV left. The size correction (after Kumagai and Oba) uses a static permittivity of 6.4 to 9.0 by axis.", "Only the nearest neighbours are listed, so longer bonds may be left out.", "The remaining notes are on the crystal's structure and ground state.", "The gap in r²SCAN+rVV10 is typically 20 to 30% too narrow, by our tests."], "caution": "Some of these results are doubtful; see the notes after them.", "values": {"host_band_gap_eV": 2.08, "stable_charges": [1, -1], "transition_levels": [{"charges": "+1/-1", "above_valence_band_eV": 1.24, "below_conduction_band_eV": 0.84}]}, "structure": {"cell": {"a": 3.875, "c": 38.693}, "sites": [["Mg", "3a", 0, 0, 0], ["Al", "6c", 0, 0, 0.2372], ["Se", "6c", 0, 0, 0.1234], ["Se", "6c", 0, 0, 0.2962]], "relaxed_in": "r²SCAN+rVV10", "starting_structure": "a calculated one from the Materials Project"}, "ground_state": {"method": "r²SCAN+rVV10", "program": "our DFT code", "energy_above_hull_meV_per_atom": 23, "magnetic_order": "none"}, "notes_on_the_results": {"notes": ["VASP then ran HSE06 on four of the defect's structures and on the perfect cell, with the atoms held. Those are the states that were stable in r²SCAN or might become so, and the hybrid hasn't tested any other charge. The valence-band top is the perfect cell's highest level, moved by r²SCAN's step from its k-point to the true top, and the gap of 2.1 eV is HSE06's by our DFT code.", "As the Fermi level rises through the gap, the defect's charge goes from +1 to −1. (+1/−1) lies 1.24 eV above the valence-band top and 0.84 eV below the conduction-band bottom. It takes more than one electron at once (negative U), and there the charge 0 lies 0.16 eV higher.", "Counting from the valence-band top, the study from r²SCAN+rVV10's energies, in the same gap, has (+1/0) at 0.85 eV; (0/−1) unsettled at 1.60 eV. That study's energy at a charge of 0 isn't plain r²SCAN's, whose self-interaction tends to spread a carrier. The trapped electron's energy is taken from its orbital, as calculated in the same structure without that carrier. Not all of that study's levels are settled.", "At a charge of +1, it has 4 Se at 2.18 to 2.39 Å, where Al had 4 Se at 2.29 to 2.47 Å. At a charge of −1, it has 3 Se at 2.23 to 2.59 Å and 1 Al at 2.70 Å, where Al had 4 Se at 2.29 to 2.47 Å (of which 1 Se is now 4.18 Å away), and lies 1.6 Å off the site.", "With self-interaction taken out, the study in r²SCAN traps an electron 1.23 eV from the conduction-band bottom, at a charge of 0. Methods can differ by half an eV or more on such a carrier, even on one structure.", "The remaining notes are on the crystal's structure and ground state.", "The crystal lies 23 meV per atom above another structure of this formula, one built by analogy with a form of ZnAl₂Se₄, in space group I-4."]}, "run_times": {"this_property": ["Our DFT code, r²SCAN single point, 2 runs (7 atoms): 10 s (256 k-points) and 11 s (64 k-points) on 4 vCPUs.", "Our DFT code, r²SCAN single point with band energies, 3 runs (7 atoms): from 6 s (128 k-points, bands at 4 k-points) to 9 s (64 k-points, bands at 59 k-points) on 4 vCPUs, summing to 23 s.", "Our DFT code, HSE06 single point with band energies (7 atoms, 64 k-points, bands at 2 k-points): 21 s on 16 vCPUs (AMD EPYC).", "Our DFT code, r²SCAN DFPT Γ-point phonons, permittivity and Born charges with their ground state (7 atoms, 98 k-points, 392-point k-mesh for the density and further k-points of its own for the field's response): 3.4 min on 4 vCPUs (Intel Xeon Platinum 8259CL).", "pydefect, finite-size charge corrections, 18 runs: 2 to 3 s each on 4 vCPUs (Intel Xeon), summing to 39 s.", "Its runs, timed or not, include those on the perfect crystal, and the semilocal search for the defect's structures."]}}